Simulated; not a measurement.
{"material": "amorphous As₃₀Ge₂₆Te₄₄", "family": "selector and phase-change alloys", "design": {"base": "Te", "second": "Ge", "second_percent": 26, "third": "As", "third_percent": 30, "fourth": null, "fourth_percent": 0}, "nominal_atomic_percent": {"As": 30.0, "Ge": 26.0, "Te": 44.0}, "method": "One cell of this glass, which learned potentials quenched from the melt and DFT then relaxed. One cell's values scatter about the glass's. The melts were cooled under a load, which was chosen to bring six trial glasses near their measured densities. So fast a quench leaves more disorder than a real glass has, and the composition may really crystallise or unmix. VASP then calculated the cells in r²SCAN+rVV10 at one k-point, without spin. A cell counts as relaxed if no force is over 0.15 eV/Å. A learned potential proposes how the ions follow a strain or a field, and directions in which it slides are pinned. That can leave one cell's modulus a fifth too high. The moduli are Voigt's averages, an upper bound. Neighbours are counted within 0.4 Å of the sum of their covalent radii but not across four-membered rings, and their means are over the atoms. The mean bond length averages each kind of bond's median. The formation energy is from the elements' crystals and molecules, whose runs had their own cutoff and k-meshes, with no correction. The electrons' responses are plain r²SCAN's. The spectrum is of independent electrons on a finer mesh, with the empty bands raised by HSE06's shift. Tauc's line is fitted where α is 100,000 to 400,000 per cm. The index is at 1550 nm, from that spectrum alone. The index leaves out the defects' absorption, below the Tauc gap or under 0.25 eV in r²SCAN. A nearly gapless cell's index can be a fifth from the others'.", "check_against_measurements": {"summary": "Against measurements on chalcogenide films and glasses, this method's mean error, and its root-mean-square error in a change, were: density 3% low and 4% (32 cases, and 1 with no value); Young's modulus 14% low and 20% (32 cases); index 7% high and 11% (18 cases); dielectric constant κ 4% high and 24% (8 cases, and 2 with no value); Tauc gap 22% low and 29% (27 cases). Over amorphous materials of all sorts, they were 1% high and 2% for 50 bond lengths, and 1% high and 13% for 53 coordination numbers. Between like materials the Tauc gap did no better than predicting no change. There were too few cases to judge dielectric constant κ. No formation energy or thermal conductivity was compared.", "properties": {"density": {"bar": "met", "least_change_taken_as_resolved": "10%"}, "Young's modulus": {"bar": "missed, with an error in a change of 20%, against a bar of 13% and 44% for predicting no change", "least_change_taken_as_resolved": "22%"}, "refractive index": {"bar": "missed, with an error in a change of 11%, against a bar of 3.5% and 22% for predicting no change", "least_change_taken_as_resolved": "13%"}, "mean bond length": {"bar": "missed, with an error in a change of 2.7% among films, against a bar of 2% and 22% for predicting no change", "least_change_taken_as_resolved": "4%"}, "mean coordination number": {"bar": "missed, with an error in a change of 13% (15% among films), against a bar of 10% and 69% for predicting no change", "least_change_taken_as_resolved": "17%"}}, "failed": {"Tauc gap, between like materials": "an error in a change of 29%, against a bar of 9% and 24% for predicting no change"}}, "atoms_in_the_cell": {"As": 30, "Ge": 26, "Te": 44}, "density_g_per_cm3": 5.159, "youngs_modulus_gpa": 22.966, "mean_coordination": 2.8, "mean_bond_length_angstrom": 2.593, "formation_energy_ev_per_atom": 0.079, "bulk_modulus_gpa": 16.704, "shear_modulus_gpa": 9.036, "failures": [], "structure_from_the_learned_potential": {"cubic_cell_side_angstrom": 14.58, "positions_angstrom": {"As": [[6.779, 10.261, 2.764], [1.947, 2.745, 5.493], [0.511, 6.351, 13.074], [9.201, 3.61, 10.831], [10.752, 12.524, 6.153], [4.35, 0.578, 3.926], [4.554, 10.54, 12.054], [4.961, 2.914, 0.216], [9.348, 0.388, 12.417], [4.931, 13.021, 9.715], [6.767, 9.627, 12.818], [3.319, 3.056, 12.94], [7.54, 2.018, 11.681], [13.486, 7.345, 5.889], [5.598, 8.083, 3.015], [1.68, 13.627, 2.16], [2.627, 1.43, 1.822], [0.907, 2.419, 3.28], [3.321, 12.926, 3.913], [0.756, 10.792, 12.307], [13.58, 7.26, 11.336], [1.07, 8.247, 4.959], [2.633, 9.47, 13.289], [2.422, 7.456, 11.862], [7.747, 11.725, 11.845], [12.155, 8.796, 4.355], [5.989, 7.226, 0.706], [13.38, 9.851, 13.596], [1.309, 12.881, 13.591], [0.904, 8.16, 10.035]], "Ge": [[5.751, 0.741, 5.924], [0.661, 6.077, 8.482], [13.74, 5.419, 4.41], [1.861, 14.171, 11.546], [8.392, 4.297, 6.635], [6.923, 10.905, 0.362], [7.875, 0.323, 4.762], [10.214, 7.614, 8.403], [0.631, 3.763, 11.263], [10.582, 7.148, 3.341], [4.563, 11.332, 2.465], [0.12, 0.164, 3.686], [11.729, 0.522, 5.586], [13.179, 11.439, 0.894], [9.156, 2.681, 8.554], [2.855, 12.276, 6.444], [13.671, 11.594, 5.196], [9.195, 12.005, 0.313], [10.852, 9.937, 6.185], [12.369, 0.715, 10.377], [9.907, 12.892, 8.465], [6.888, 3.6, 13.435], [5.692, 10.945, 8.576], [7.822, 5.587, 10.345], [2.765, 4.94, 4.768], [8.071, 6.158, 1.463]], "Te": [[8.185, 6.345, 4.093], [8.512, 8.751, 6.738], [1.232, 5.769, 2.83], [2.482, 4.403, 9.434], [3.202, 9.119, 2.428], [14.135, 3.509, 6.184], [5.112, 4.298, 3.846], [14.355, 7.933, 0.474], [0.362, 1.23, 10.012], [8.476, 12.393, 4.949], [13.516, 13.728, 14.282], [0.884, 10.222, 6.724], [6.751, 6.158, 8.08], [2.806, 6.933, 6.487], [5.117, 10.616, 6.123], [9.79, 8.047, 0.991], [12.122, 9.396, 8.451], [10.922, 5.514, 7.087], [5.969, 5.668, 12.143], [9.211, 0.055, 0.429], [12.133, 12.77, 9.858], [11.787, 4.87, 2.842], [4.148, 5.339, 0.95], [1.208, 2.266, 14.268], [13.027, 4.956, 10.127], [8.839, 3.856, 0.537], [5.571, 3.252, 6.494], [4.123, 0.088, 7.832], [0.316, 10.898, 2.806], [6.545, 0.412, 2.492], [2.42, 12.223, 9.817], [0.168, 13.941, 6.158], [11.551, 1.808, 12.582], [8.311, 10.798, 9.34], [12.252, 0.281, 2.961], [10.154, 11.096, 12.696], [10.905, 11.263, 2.164], [11.722, 2.167, 8.33], [4.856, 12.551, 0.166], [9.536, 7.472, 10.884], [9.626, 2.189, 4.737], [4.169, 0.791, 11.873], [4.794, 8.914, 9.933], [8.129, 0.188, 8.752]]}}, "structure_relaxed_by_dft": {"cubic_cell_side_angstrom": 14.641, "positions_angstrom": {"As": [[6.751, 10.344, 2.709], [1.958, 2.792, 5.588], [0.584, 6.325, 13.124], [9.259, 3.525, 10.818], [10.835, 12.4, 6.283], [4.169, 0.476, 4.075], [4.503, 10.56, 12.15], [4.985, 2.92, 0.236], [9.301, 0.324, 12.351], [4.899, 13.042, 9.993], [6.755, 9.695, 12.9], [3.238, 3.12, 13.067], [7.528, 1.983, 11.634], [13.612, 7.54, 5.827], [5.629, 8.108, 2.889], [1.574, 13.821, 2.09], [2.601, 1.55, 1.896], [0.916, 2.616, 3.363], [3.138, 12.9, 3.83], [0.668, 10.814, 12.307], [13.646, 7.2, 11.424], [1.187, 8.391, 4.933], [2.556, 9.496, 13.357], [2.453, 7.508, 11.881], [7.72, 11.81, 11.847], [12.281, 8.98, 4.307], [6.088, 7.252, 0.584], [13.371, 9.811, 13.638], [1.196, 12.872, 13.637], [0.865, 8.262, 10.152]], "Ge": [[5.526, 0.427, 6.147], [0.712, 6.23, 8.486], [13.894, 5.552, 4.434], [1.757, 14.175, 11.598], [8.495, 4.268, 6.549], [6.94, 11.033, 0.336], [7.709, 0.077, 5.037], [10.356, 7.494, 8.493], [0.859, 3.729, 11.168], [10.762, 7.265, 3.226], [4.506, 11.387, 2.365], [0.073, 0.343, 3.687], [11.641, 0.386, 5.53], [13.138, 11.417, 0.886], [9.231, 2.607, 8.486], [2.81, 12.48, 6.424], [13.714, 11.728, 5.078], [9.196, 12.148, 0.298], [10.963, 9.863, 6.295], [12.439, 0.64, 10.28], [10.034, 12.78, 8.609], [6.9, 3.565, 13.43], [5.625, 11.06, 8.658], [7.874, 5.497, 10.375], [2.93, 4.975, 4.948], [8.204, 6.243, 1.383]], "Te": [[8.346, 6.554, 4.021], [8.617, 8.674, 6.863], [1.427, 5.908, 3.002], [2.63, 4.575, 9.347], [3.242, 9.136, 2.283], [14.355, 3.816, 6.369], [5.254, 4.185, 4.001], [14.513, 7.957, 0.419], [0.374, 1.201, 9.982], [8.516, 12.237, 5.146], [13.441, 13.683, 14.284], [0.912, 10.491, 6.695], [6.868, 6.049, 8.066], [2.835, 7.07, 6.604], [5.063, 10.807, 6.184], [9.982, 8.073, 0.826], [12.244, 9.315, 8.553], [11.002, 5.495, 6.996], [5.964, 5.61, 12.111], [8.954, 0.133, 0.279], [12.342, 12.711, 9.923], [11.908, 4.905, 2.93], [4.26, 5.371, 0.948], [1.162, 2.333, 14.432], [13.195, 4.848, 10.249], [8.905, 3.926, 0.414], [5.651, 3.033, 6.565], [4.508, 0.569, 8.526], [0.34, 11.017, 2.73], [6.388, 0.367, 2.755], [2.4, 12.187, 9.942], [0.041, 14.107, 6.129], [11.559, 1.708, 12.485], [8.268, 10.755, 9.403], [12.263, 0.651, 2.94], [10.134, 11.245, 12.707], [10.888, 11.499, 2.221], [11.813, 2.074, 8.186], [4.881, 12.698, 0.128], [9.643, 7.333, 10.974], [9.466, 1.901, 4.683], [4.027, 0.8, 12.016], [4.787, 8.958, 10.007], [8.278, 0.093, 8.74]]}}, "run_times": ["melt and quench on a learned NEP in LAMMPS, and an anneal on PET-MAD-S 1.6, 6 runs (100 atoms): 791 to 819 s each on 4 vCPUs (AMD EPYC).", "r²SCAN+rVV10 relaxation in VASP, 6 runs (100 atoms): 407 to 1,537 s each on 16 vCPUs (AMD EPYC, Intel Xeon).", "r²SCAN response to a field in VASP, 4 runs (100 atoms): 1,193 to 4,448 s each on 16 vCPUs (AMD EPYC, Intel Xeon).", "r²SCAN+rVV10 force constants in VASP, 4 runs (100 atoms): 478 to 1,143 s each on 16 vCPUs (AMD EPYC, Intel Xeon).", "r²SCAN+rVV10 elastic constants in VASP, 6 runs (100 atoms): 474 to 975 s each on 16 vCPUs (AMD EPYC, Intel Xeon).", "HSE06 levels in VASP, 4 runs (100 atoms): 143 to 263 s each on 16 vCPUs (AMD EPYC, Intel Xeon).", "r²SCAN optical spectrum in VASP, 4 runs (100 atoms): 509 to 665 s each on 16 vCPUs (AMD EPYC)."]}